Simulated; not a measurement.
{"formula": "Fe2V(PO4)3", "space_group": "C2/c", "property": "relaxed structure and formation energy", "method": {"name": "r²SCAN+U (U = 2.5 eV on Fe and 1 eV on V)", "program": "dft", "known_error": "On oxides and halides with a U in our tests, it missed measured formation enthalpies by 0.03 eV per atom and volumes by 1% on average. Its competing phases and elements may have used any of our builds. Put on one zero, their energies agreed within 0.13 meV per atom in nine of ten, but about one magnetic run in fifty ended in another state."}, "notes": ["A learned potential took the relaxation's first steps, and DFT finished it. No distortion of lower symmetry was looked for, except any that an order of spins or orbitals brings, so the crystal may be unstable against one.", "The hull is built from a list of measured and predicted phases of these elements, in the same method. Most of those were relaxed by a learned potential and then loosely by DFT, which in a few left the potential's cell as it was.", "The energies of the metals with a U, and of O₂, F₂ and Cl₂, each have a shift that is fitted to measured formation enthalpies.", "A label such as P1 counts that element's sites, in the structure's order.", "The crystal's structure is within 0.1 Å of space group R-3c.", "The formation energy is relative to Fe's fitted energy, V's fitted energy, black P (measured enthalpies usually start from red P or else from white P, which lies higher) and O₂'s fitted energy.", "In our tests on oxides, the gap in r²SCAN with a U missed measured ones by 0.5 eV on average, and was about as often too wide as too narrow.", "r²SCAN+U can choose the wrong magnetic order, or give one to a crystal that really has none.", "With a U, an order of the d orbitals can distort a crystal far more than it really does."], "caution": "Some of these results are doubtful; see the notes after them.", "structure": {"cell": {"a": 14.229, "b": 8.574, "c": 8.395, "beta": 123.54}, "sites": [["Fe", "8f", 0.1046, 0.25, 0.1485], ["V", "4c", 0.25, 0.25, 0], ["P", "4e", 0, 0.548, 0.25], ["P", "8f", 0.1499, 0.1002, 0.5477], ["O", "8f", 0.0343, 0.1405, 0.5032], ["O", "8f", 0.0553, 0.4491, 0.1752], ["O", "8f", 0.0955, 0.3438, 0.9043], ["O", "8f", 0.165, 0.1576, 0.393], ["O", "8f", 0.1747, 0.079, 0.0621], ["O", "8f", 0.2341, 0.1702, 0.7491]], "relaxed_in": "r²SCAN+U (U = 2.5 eV on Fe and 1 eV on V)", "before_relaxation": {"source": "a calculated one from the Materials Project", "space_group": "R-3c", "cell": {"a": 8.655, "c": 20.404}, "sites": [["Fe", "12c", 0, 0, 0.1464], ["V", "6b", 0, 0, 0], ["P", "18e", 0.2973, 0, 0.25], ["O", "36f", 0.0098, 0.1777, 0.9277], ["O", "36f", 0.0127, 0.2052, 0.3116]]}}, "values": {"formation_energy_eV_per_atom": -2.286, "energy_above_hull_meV_per_atom": 37, "band_gap_eV": 1.81, "gap_is_direct": true, "least_direct_gap_eV": 1.81, "density_g_per_cm3": 3.48, "volume_Å3_per_atom": 11.86, "magnetic_order": "antiferromagnetic", "kind_of_order_is_decided_in_this_method": false, "net_moment_μB_per_formula_unit": 0.0, "dimensions_of_bonding": 3, "is_polar": false, "nearest_neighbours_Å": {"P–O": 1.51, "Fe–O": 1.9, "V–O": 2.04}, "neighbours": {"Fe": "6 O at 1.90 to 2.14 Å [FeO₆ octahedron, uneven bonds, angles 74 to 103°]", "V": "6 O (2 at 2.04, 2 at 2.05 and 2 at 2.10 Å) [VO₆ octahedron, angles 76 to 104°]", "P1 and P2": "4 O at 1.51 to 1.57 Å", "O1, O2 and O4": "1 P at 1.51 Å and 1 Fe at 1.90 to 1.91 Å (P–O–Fe 150°)", "O3, O5 and O6": "1 P at 1.55 to 1.57 Å, 1 V at 2.04 to 2.10 Å and 1 Fe at 2.07 to 2.14 Å"}, "shortest_distances_of_other_pairs_Å": {"Fe–V": 2.95}, "lowest_mixture_of_other_formulas": [{"formula": "FePO4", "space_group": "P-1", "share_of_atoms": 0.667, "formation_energy_eV_per_atom": -2.197, "structure_is_from": "the Materials Project"}, {"formula": "VPO4", "space_group": "Cmcm", "share_of_atoms": 0.333, "formation_energy_eV_per_atom": -2.574, "structure_is_from": "the Materials Project"}], "energy_above_that_mixture_meV_per_atom": 37}, "notes_on_the_results": {"notes": ["The crystal's relaxation began in space group R-3c with 36 atoms in the primitive cell, and didn't keep that symmetry.", "Through its 6 O, Fe shares a face with 1 V, and corners with 6 P. Through its 6 O, V shares faces with 2 Fe, and corners with 6 P. Through its 4 O, each P shares corners with 4 Fe and 2 V.", "The FePO₄ in the mixture lies 17 meV per atom below a measured form, which is in space group P3_121 (COD 1518115).", "No other structure of this formula was found to lie lower.", "The magnetic order is undecided, since the lowest states are too close to rank with confidence.", "The gap depends on the order: in r²SCAN+U and on the same k-points, another state, with a net moment of 2.0 μB per formula unit, has a gap that is 0.17 eV narrower.", "Occupations of the d shells' natural orbitals, out of 1 for each spin, with U = 2.5 eV on Fe and 1 eV on V: Fe, majority 1.00, 0.99 × 4 and minority 0.22, 0.21, 0.11 × 2, 0.08; V, majority 0.99, 0.98, 0.23, 0.20, 0.13 and minority 0.19, 0.18, 0.09, 0.06, 0.05.", "The electrons with a U may settle in several states, and this is the lowest that a search found in this cell. The orbitals with a U have less symmetry than the starting structure, and the atoms were free to follow.", "The band gap is direct, at the zone-boundary point k = (0.5, 0.5, −0.5). Here k is in the reciprocal axes of the conventional cell."]}, "run_times": {"relaxation_and_ground_state": ["The learned potential PET-OMat, first guess at the structure, which DFT may not use (36 atoms): 13 s on 4 vCPUs (AMD EPYC).", "r²SCAN+U single point (36 atoms, 3×3×3 k-mesh, spin-polarised): 62 s on 4 vCPUs (AMD EPYC).", "r²SCAN+U search for the lowest filling of the orbitals, 3 runs (36 atoms, spin-polarised, light settings): from 33 s (6 k-points) to 25 min (9 k-points) on 4 vCPUs (AMD EPYC), summing to 31 min.", "r²SCAN+U single point, 6 runs (36 atoms): from 19 s (24 k-points, light settings) to 2.1 min (3×3×3 k-mesh, spin-polarised) on 4 vCPUs (AMD EPYC), summing to 6.0 min.", "r²SCAN+U single point, 24 runs (spin-polarised): from 12 s (36 atoms, 24 k-points, light settings) to 35 s (72 atoms, 12 k-points, light settings) on 16 vCPUs, summing to 8.0 min.", "r²SCAN+U relaxation, 6 runs (36 atoms, spin-polarised): from 28 s (3×3×3 k-mesh, 6 steps) to 2.2 min (105 k-points, 6 steps) on 16 vCPUs (AMD EPYC), summing to 7.5 min.", "r²SCAN+U single point with band energies, 2 runs (36 atoms, 105 k-points, spin-polarised): 66 s (bands at 48 k-points) and 73 s (bands at 121 k-points) on 16 vCPUs (AMD EPYC).", "Together these used 7.3 vCPU-hours."]}}